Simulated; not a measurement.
{"formula": "CaSn3Br8", "space_group": "R-3m", "property": "orbital make-up of the electronic states", "method": {"name": "r²SCAN+rVV10, with Löwdin's projections of the states", "program": "our DFT code", "known_error": "In our tests on 61 crystals, our DFT code and VASP agreed within 0.05 eV on a centre and 1 point on a share nine times in ten, but another choice of orbitals often changes a share by 10 to 60% of itself, and typically moves a centre by 0.1 eV, or by 0.3 for an early metal's d and 0.7 for a metal's p."}, "notes": ["Our DFT code projects the states on free atoms' orbitals, made orthogonal by Löwdin's method, and our own script averages over energy, so counts and shares are approximate.", "A shell's centre is the mean energy of the middle 80% of its filled states, over all its element's atoms, and its marks are the means around their 10% and 90% points. Its count includes its share of the bonds, so a formally empty shell has one too.", "Energies are from the valence-band top, and states are counted down to −17 eV. A shell may have gaps between its marks, so its centre is a mean and needn't be a level. Weight in a distant band can pull a mark far out, and the centre too.", "The shares of the highest filled and the lowest empty state are means over any states that are degenerate with them. Those within 0.3 eV can differ, since a flatter band nearby can outweigh that state.", "The rest of the states lies in shells that aren't named, such as most elements' outer s, or in no orbital, as between the atoms. Most metals' empty p shells aren't projected on, so their neighbours' counts and shares take in part of that weight.", "The empty d shell of Ca is projected on for the shares, and not for the counts.", "The d shell of Ca is wide enough to take in part of the neighbours' states, so its weight in the filled states can be too high.", "These states are calculated without spin–orbit coupling, which would split Br 4p and Sn 5p.", "The remaining notes are on the crystal's structure and ground state.", "The gap of a halide in r²SCAN+rVV10 is typically 25 to 35% too narrow, by our tests."], "structure": {"cell": {"a": 8.625, "c": 18.731}, "sites": [["Ca", "3a", 0, 0, 0], ["Sn", "9e", 0.5, 0, 0], ["Br", "6c", 0, 0, 0.2451], ["Br", "18h", 0.1619, 0.8381, 0.0855]], "relaxed_in": "r²SCAN+rVV10", "starting_structure": "a calculated one from the Alexandria database"}, "values": {"filled_shells": {"Sn 5s": {"electrons_per_atom": 2.0, "centre_eV": -4.97, "lower_mark_eV": -6.9, "upper_mark_eV": -0.3}, "Sn 5p": {"electrons_per_atom": 1.4, "centre_eV": null, "lower_mark_eV": null, "upper_mark_eV": -2.4}, "Br 4p": {"electrons_per_atom": 5.4, "centre_eV": -2.41, "lower_mark_eV": -3.9, "upper_mark_eV": -1.0}}, "shares_within_0.3_eV_of_the_valence_band_top_percent": {"Br 4p": 69, "Sn 5s": 28, "Ca 3d": 1, "the rest": 1}, "shares_within_0.3_eV_of_the_conduction_band_bottom_percent": {"Sn 5p": 79, "Br 4p": 9, "the rest": 12}, "shares_of_the_highest_filled_state_percent": {"Br 4p": 72, "Sn 5s": 27, "the rest": 1}, "shares_of_the_lowest_empty_state_percent": {"Sn 5p": 81, "Br 4p": 5, "the rest": 13}}, "ground_state": {"method": "r²SCAN+rVV10", "program": "our DFT code", "energy_above_hull_meV_per_atom": 36, "magnetic_order": "none"}, "notes_on_the_results": {"notes": ["Part of Sn 5p lies far down, among the s bands, which pull its lower mark down to −14.2 eV, and can pull its centre too, which comes out at −4.28 eV, so neither is given as a value."]}, "run_times": {"this_property": ["Our DFT code, r²SCAN+rVV10 single point with density of states, 2 runs (12 atoms, 4×4×4 k-mesh, 8×8×8 k-mesh for the density of states): 11 to 12 s each on 16 vCPUs (AMD EPYC).", "Of these, the runs added for the analysis of the shells (methods run: r²SCAN+rVV10) used 2.9 vCPU-minutes.", "Of these, the runs added for the analysis of the band edges (methods run: r²SCAN+rVV10) used 3.2 vCPU-minutes.", "A calculation may also rest on runs that weren't added for it."]}}